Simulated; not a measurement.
{"defect": "interstitial H", "place": "3.4 Å into the Si from interface 1, the upper (110) face of Si under SiO₂", "stack": "HfO₂/SiO₂ on Si(110)", "series": ["interstitial H in a stack of HfO₂/SiO₂ on Si(110), by its depth at interface 1, the upper (110) face of Si under SiO₂"], "model": "The clean cell has 290 atoms and is 10.9 × 11.5 Å in the plane. It repeats 15 Å of Si, 5 Å of amorphous SiO₂, 10 Å of amorphous HfO₂ and 5 Å of amorphous SiO₂, with no vacuum. The cell is a periodic stack of 15 Å of Si(110), at its own r²SCAN lattice in the plane, and 10 Å of amorphous HfO₂, of about 8.9 g/cm³, with 5 Å of amorphous SiO₂ between them on each side. The channel's two faces have 20 Si–O and 4 Si–H bonds. The film has just enough oxygen to close every shell. The learned potentials NEP89 and PET-MAD melted the film and cooled it over about 160 ps, with restraints that kept the faces' chosen bonds, the layers and a small dipole, and kept it from crystallising. It was chosen from several such quenches for a clean gap and a weak field in the channel, in r²SCAN. r²SCAN made and undid 24 defects in it, to let it settle, and relaxed its atoms and its period. A real interface has many local structures, and this is only one model.", "method": "Plane-wave PAW DFT in our DFT code, with waves that fade out about a cutoff of 510 eV and end at 561, the one k-point (¼, ¼, ¼) and 0.01 eV of Gaussian smearing. The meta-GGA r²SCAN and the screened hybrid HSE06 each relaxed all the atoms, at a fixed lattice. The learned potential PET-MAD, which knows no charge, relaxed 64 starts near this site and proposed 27 forms. Rough neutral single points, and then the relaxed states' orbitals, suggested which charges could be stable with the Fermi level between about -0.2 and 1.4 eV on HSE06's scale below. No charge past ±4 was tried, nor past ±2 in a cell that differs from the clean one only by an O atom or an added H. r²SCAN relaxed the likeliest forms, and some that were built by rule, with the charge +1, 0 or −1. In each charge that it held, it also relaxed any new form among the lowest two that another learned potential found from those forms and 32 or more distortions. That search had two rounds, whose starts and forms are counted together, repeats included. The second had more and other distortions, and handed up to twice as many forms to r²SCAN. HSE06 relaxed the lowest of them and further starts, with the charge +1, 0 or −1. Each charge's lowest state was then solved again, in every functional, with a free spin and a search for lower electronic states. A charge counts only if it stays at the defect. Its periodic images are removed by this study's own solution of Komsa and Pasquarello's model, with a Gaussian charge and a fitted dipole between layers of calculated permittivity, lined up at the far atoms. As a check, HSE06 relaxed each state again in a cell of twice the area, without that search. A layer's band edges are calculated apart, in the same functional on a k-mesh, and lined up by the potential at its inner atoms. They are the bulk material's, and lack a thin layer's confinement, though a monolayer's are those of the lone sheet. A crystal's have r²SCAN's shift from spin–orbit coupling, which nothing else has, and a glass's lie in the tails of its bands. No energy has vibrations or temperature.", "known_errors": "Against 10 measured levels of dangling bonds at Si and SiC under SiO₂, HSE06 was 0.58 eV off on average (28% of the gap). That failed our check, as it did no better between like cases than predicting no change. On Si its +1/0 levels were on average 0.31 eV too low (28%), and its 0/−1 levels 0.13 eV too high (12%). On SiC those of a C adatom over a second-layer C, which may not be the measured centre, were 2.01 eV too high (62%). Against 46 measured levels of main-group defects in bulk crystals, placed in the middle of such stacks' channels, HSE06 gave a value for 43, and was 0.13 eV off on average (7% of the gap). That missed our marks, but beat predicting no change between like cases. Against 24 measured levels of transition metals placed likewise, HSE06 was 0.18 eV off on average (13% of the gap). That passed our check. Against 9 measured levels in insulators, which are less surely assigned, HSE06 gave a value for 7, and was 0.54 eV off on average (8% of the insulator's calculated gap), mostly too low. That missed our marks, but beat predicting no change between like cases. Against 36 measured valence offsets at insulators, HSE06 was 0.73 eV off on average (36% of their size), mostly too low. That missed our marks, but beat predicting no change between like cases. HSE06's isotropic hyperfine couplings were a median of 22% from 9 measured ones. That missed our marks, but beat predicting no change between like cases. This stack's HSE06 barrier for holes from Si into amorphous SiO₂, as a mean over its interfaces, is 0.91 eV (20%) under the median of 4 laboratories' measurements. This stack's HSE06 barrier for holes from amorphous HfO₂ into amorphous SiO₂, as a mean over its interfaces, is 0.26 eV (25%) under the median of 2 laboratories' measurements. This stack's HSE06 barrier for electrons from the valence edge of Si into amorphous SiO₂, as a mean over its interfaces, is 0.33 eV (8%) under the median of 2 laboratories' measurements. A 4×4 k-mesh moved r²SCAN's formation energies of seven defects by up to 0.03 eV (about 1%) in a stack on Si that is 12 Å wide, and a Si vacancy's by 0.18 eV (about 5%) in one of 11 Å. The search for forms had one round unless the method says two, and it can miss a lower one, above all in a glass. After one round, a harder search put some charge over 0.1 eV lower in r²SCAN in 18 of 70 random defects, by 0.55 eV on average (19% of those formation energies) and up to 1.3. After two, a third round did so in 8 of 50 others, by 0.47 eV on average (23% of those formation energies) and up to 1.0. A state with fewer than two unpaired electrons had our DFT code's light search for lower electronic states, and its standard one lowered none of 180 such states. In 139 defects, VASP's r²SCAN levels on the same structures differed by 0.02 eV on average (0.8% of the first layer's HSE06 gap).", "notes": ["In charge −1 it lies 4.5 Å into the Si from interface 1, the upper (110) face of Si under SiO₂."], "conventions": "Edges, levels and orbitals count from each functional's own valence edge of Si, where that layer comes nearest to the defect. A formation energy has the Fermi level there, and exchanges atoms with H₂ molecules. Atoms keep their numbers in the clean stack. The near atoms' places count from the defect's centre, with z across the layers. Each is at its periodic image nearest that, so a bond may cross the cell's edge. An IAO charge is an atom's charge in our DFT code's intrinsic atomic orbitals. A distortion includes any shift of whole layers against each other, which so small a cell can exaggerate.", "band_edges_eV": {"HSE06": {"Si": {"valence": 0.0, "conduction": 1.13}, "amorphous SiO₂": {"valence": -3.55, "conduction": 3.93}, "amorphous HfO₂": {"valence": -2.86, "conduction": 2.69}}, "HISS": {"Si": {"valence": 0.0, "conduction": 1.41}, "amorphous SiO₂": {"valence": -4.05, "conduction": 4.49}, "amorphous HfO₂": {"valence": -3.25, "conduction": 3.11}}, "TASK": {"Si": {"valence": 0.0, "conduction": 1.0}, "amorphous SiO₂": {"valence": -3.37, "conduction": 5.12}, "amorphous HfO₂": {"valence": -2.61, "conduction": 2.71}}, "r²SCAN": {"Si": {"valence": 0.0, "conduction": 0.76}, "amorphous SiO₂": {"valence": -2.97, "conduction": 3.39}, "amorphous HfO₂": {"valence": -2.38, "conduction": 2.07}}, "G₀W₀ from HSE06, in the bulk crystal, on HSE06's scale, with no like correction to the defect's levels": {"known_error": "G₀W₀'s edges aren't shown to be better than the hybrids'. It has no vertex terms or vibrations, its gap of Si is 1.41 eV, or 26% over the 1.12 measured at room temperature, and a start from r²SCAN made seven crystals' gaps 6 to 15% narrower.", "Si": {"valence": -0.55, "conduction": 0.86}}}, "lowest held charges as the Fermi level rises through the gap of Si": {"HSE06": ["+1", "−1"], "HISS": ["+1", "0", "−1"], "TASK": ["+1", "0", "−1"], "r²SCAN": ["+1", "0", "−1"]}, "charge_transition_levels": [{"charges": "+1/0", "eV": {"HSE06": 0.89, "HISS": 1.11, "TASK": 0.66, "r²SCAN": 0.57}, "against Si": {"in the gap": ["HSE06", "HISS", "TASK", "r²SCAN"]}, "in_HSE06": {"both_charges_can_be_the_lowest": false, "mass_weighted_distortion_angstrom_root_u": 7.4, "note": "The two charges differ in their bonds, so the distortion and any relaxation energy include that rebonding, which may have a barrier.", "from the edges of Si, eV": {"over_valence": 0.89, "under_conduction": 0.24}, "from the edges of amorphous SiO₂, eV": {"over_valence": 4.43, "under_conduction": 3.04}, "from the edges of amorphous HfO₂, eV": {"over_valence": 3.75, "under_conduction": 1.81}, "at the fixed atoms of charge +1": {"vertical_level_eV": 1.11, "relaxation_energy_eV": 0.23}, "at the fixed atoms of charge 0": {"vertical_level_eV": 0.59, "relaxation_energy_eV": 0.29}, "eV in a cell of twice the area": 0.86}}, {"charges": "+1/−1", "eV": {"HSE06": 0.85, "HISS": 1.14, "TASK": 0.7, "r²SCAN": 0.63}, "against Si": {"in the gap": ["HSE06", "HISS", "TASK", "r²SCAN"]}, "in_HSE06": {"both_charges_can_be_the_lowest": true, "mass_weighted_distortion_angstrom_root_u": 5.5, "note": "The two charges differ in their bonds, so the distortion and any relaxation energy include that rebonding, which may have a barrier.", "from the edges of Si, eV": {"over_valence": 0.85, "under_conduction": 0.27}, "from the edges of amorphous SiO₂, eV": {"over_valence": 4.4, "under_conduction": 3.07}, "from the edges of amorphous HfO₂, eV": {"over_valence": 3.71, "under_conduction": 1.84}, "eV in a cell of twice the area": 0.85}}, {"charges": "0/−1", "eV": {"HSE06": 0.82, "HISS": 1.18, "TASK": 0.73, "r²SCAN": 0.69}, "against Si": {"in the gap": ["HSE06", "HISS", "TASK", "r²SCAN"]}, "in_HSE06": {"both_charges_can_be_the_lowest": false, "mass_weighted_distortion_angstrom_root_u": 6.1, "note": "The two charges differ in their bonds, so the distortion and any relaxation energy include that rebonding, which may have a barrier.", "from the edges of Si, eV": {"over_valence": 0.82, "under_conduction": 0.31}, "from the edges of amorphous SiO₂, eV": {"over_valence": 4.37, "under_conduction": 3.11}, "from the edges of amorphous HfO₂, eV": {"over_valence": 3.68, "under_conduction": 1.87}, "at the fixed atoms of charge −1": {"vertical_level_eV": 0.34, "relaxation_energy_eV": 0.48}, "eV in a cell of twice the area": 0.84}}], "U = E(q+1) + E(q−1) − 2E(q), in eV, by q": {"0": {"HSE06": -0.07, "HISS": 0.07, "TASK": 0.07, "r²SCAN": 0.12}}, "charge_states": [{"charge": "+1", "formation_energy_eV": {"HSE06": 0.76, "HISS": 0.58, "r²SCAN": 0.95}, "in_HSE06": {"net_spin_moment_mu_B": 0, "atoms": [{"atom": "H291", "bonds_angstrom": {"Si76": 1.611, "Si62": 1.619}, "bond_angles_degrees": [162.2], "iao_charge": -0.13}, {"atom": "Si62", "bonds_angstrom": {"H291": 1.619, "Si50": 2.333, "Si72": 2.342, "Si67": 2.342}, "bond_angles_degrees": [95.7, 100.8, 110.9, 115.1, 115.4, 115.7], "iao_charge": 0.22, "iao_charge_in_the_clean_stack": 0.0}, {"atom": "Si76", "bonds_angstrom": {"H291": 1.611, "Si87": 2.297, "Si77": 2.317, "Si73": 2.329}, "bond_angles_degrees": [88.1, 102.5, 106.3, 108.9, 121.3, 121.9], "iao_charge": 0.2, "iao_charge_in_the_clean_stack": -0.04}], "new_bonds_angstrom": {"Si62–H291": 1.62, "Si76–H291": 1.61}, "broken_bonds_angstrom": {"Si62–Si76": 3.19}, "largest_move_of_a_host_atom_angstrom": {"within 5 Å": 0.43, "beyond": 0.11}, "localised_orbitals": [{"eV": 1.08, "spin": "both", "filling": 0.0, "share_on_the_near_atoms": 0.58, "largest_shares": {"Si62": 0.16, "Si76": 0.14, "H291": 0.09, "Si77": 0.03}}], "included_correction_for_periodic_images_eV": -0.03, "near_atoms_angstrom": {"Si78": [-0.78, 0.0, 0.89], "Si64": [0.59, -0.02, -1.07], "Si89": [0.79, 0.08, 2.67], "Si67": [2.02, 1.85, -1.14], "Si74": [-2.08, -1.96, 0.79], "Si69": [1.94, -1.95, -1.14], "Si73": [-2.24, 1.84, 0.67], "Si52": [-0.72, -0.01, -3.04], "Si94": [1.84, 2.14, 2.5], "Si96": [2.08, -1.82, 2.59], "Si79": [3.37, 1.94, 0.76], "Si80": [3.39, -1.95, 0.69], "Si75": [-0.77, -3.89, 0.92], "Si65": [0.59, -3.9, -1.06], "Si63": [-3.44, -1.91, -1.13], "H291": [-0.13, 4.1, -0.09], "Si62": [0.82, 3.84, -1.37], "Si76": [-1.2, 3.88, 1.1], "Si87": [0.54, 4.06, 2.59], "Si50": [-0.76, 3.85, -3.09], "Si72": [2.07, -5.74, -1.13], "Si77": [-2.38, -5.68, 1.09]}}, "change of HSE06's formation energy in a cell of twice the area, eV": 0.01, "higher_forms_without_the_electronic_search": {"r²SCAN": [{"eV_higher": 0.04, "net_spin_moment_mu_B": 0, "new_bonds_angstrom": {"Si52–H291": 1.61, "Si64–H291": 1.6}, "broken_bonds_angstrom": {"Si52–Si64": 3.18}}, {"eV_higher": 0.12, "net_spin_moment_mu_B": 0, "new_bonds_angstrom": {"Si76–H291": 1.58, "Si77–H291": 1.62}, "broken_bonds_angstrom": {"Si76–Si77": 2.93}}]}}, {"charge": "0", "formation_energy_eV": {"HSE06": 1.65, "HISS": 1.68, "r²SCAN": 1.52}, "in_HSE06": {"net_spin_moment_mu_B": 1, "atoms": [{"atom": "H291", "bonds_angstrom": {"Si64": 1.579, "Si78": 1.806}, "bond_angles_degrees": [172.6], "iao_charge": -0.1}, {"atom": "Si78", "bonds_angstrom": {"H291": 1.806, "Si74": 2.322, "Si89": 2.327, "Si73": 2.33}, "bond_angles_degrees": [86.9, 93.7, 93.8, 116.1, 121.4, 122.2], "iao_charge": -0.04, "iao_charge_in_the_clean_stack": -0.05}, {"atom": "Si64", "bonds_angstrom": {"H291": 1.579, "Si69": 2.325, "Si67": 2.328, "Si52": 2.331}, "bond_angles_degrees": [101.7, 102.4, 108.5, 112.6, 113.7, 116.3], "iao_charge": 0.08, "iao_charge_in_the_clean_stack": 0.01}], "new_bonds_angstrom": {"Si64–H291": 1.58, "Si78–H291": 1.81}, "broken_bonds_angstrom": {"Si64–Si78": 3.38}, "largest_move_of_a_host_atom_angstrom": {"within 5 Å": 0.64, "beyond": 0.22}, "hirshfeld_spins": {"Si78": 0.34, "Si64": 0.15}, "hyperfine_couplings_MHz": [{"atom": "Si64", "isotope": "Si-29", "isotropic": -176.6, "principal_values": [-227.0, -151.5, -151.4]}, {"atom": "Si78", "isotope": "Si-29", "isotropic": -82.8, "principal_values": [-188.0, -30.7, -29.8]}, {"atom": "H291", "isotope": "H-1", "isotropic": -55.8, "principal_values": [-71.8, -71.5, -24.1]}, {"atom": "Si89", "isotope": "Si-29", "isotropic": 13.6, "principal_values": [7.2, 14.0, 19.7]}], "localised_orbitals": [{"eV": 0.63, "spin": "up", "filling": 1.0, "share_on_the_near_atoms": 0.68, "largest_shares": {"Si78": 0.28, "Si64": 0.11, "H291": 0.11, "Si89": 0.04}}], "included_correction_for_periodic_images_eV": 0.0, "near_atoms_angstrom": {"H291": [0.0, 0.0, 0.0], "Si64": [0.81, 0.0, -1.36], "Si78": [-1.12, 0.02, 1.42], "Si89": [0.79, 0.09, 2.76], "Si74": [-2.12, -2.0, 0.85], "Si73": [-2.22, 1.95, 0.72], "Si67": [2.04, 1.97, -1.18], "Si69": [2.02, -1.98, -1.21], "Si52": [-0.71, 0.0, -3.12], "Si94": [1.83, 2.15, 2.48], "Si96": [2.08, -1.82, 2.56], "Si79": [3.36, 1.93, 0.74], "Si80": [3.4, -1.94, 0.66], "Si62": [0.6, 3.86, -1.07], "Si75": [-0.74, -3.88, 0.91], "Si63": [-3.42, -1.9, -1.12], "Si65": [0.62, -3.88, -1.07]}}, "change of HSE06's formation energy in a cell of twice the area, eV": -0.02, "higher_forms_without_the_electronic_search": {"HSE06": [{"eV_higher": 0.1, "net_spin_moment_mu_B": 1, "new_bonds_angstrom": {"Si62–H291": 1.68, "Si76–H291": 1.64}, "broken_bonds_angstrom": {"Si62–Si76": 3.31}}, {"eV_higher": 0.32, "net_spin_moment_mu_B": 1, "new_bonds_angstrom": {"Si64–H291": 1.65}}], "r²SCAN": [{"eV_higher": 0.07, "net_spin_moment_mu_B": 1, "new_bonds_angstrom": {"Si52–H291": 1.61, "Si64–H291": 1.68}, "broken_bonds_angstrom": {"Si52–Si64": 3.29}}, {"eV_higher": 0.1, "net_spin_moment_mu_B": 1, "new_bonds_angstrom": {"Si62–H291": 1.67, "Si76–H291": 1.65}, "broken_bonds_angstrom": {"Si62–Si76": 3.31}}, {"eV_higher": 0.18, "net_spin_moment_mu_B": 1, "new_bonds_angstrom": {"Si76–H291": 1.58}}, {"eV_higher": 0.21, "net_spin_moment_mu_B": 1, "new_bonds_angstrom": {"Si78–H291": 1.62}}, {"eV_higher": 0.37, "net_spin_moment_mu_B": 1, "new_bonds_angstrom": {"Si73–H291": 1.63}}, {"eV_higher": 0.41, "net_spin_moment_mu_B": 1, "new_bonds_angstrom": {"Si52–H291": 1.65}}]}}, {"charge": "−1", "formation_energy_eV": {"HSE06": 2.47, "HISS": 2.86, "r²SCAN": 2.21}, "in_HSE06": {"net_spin_moment_mu_B": 0, "atoms": [{"atom": "H291", "bonds_angstrom": {"Si64": 1.686}, "iao_charge": -0.25}], "new_bonds_angstrom": {"Si64–H291": 1.69}, "largest_move_of_a_host_atom_angstrom": {"within 5 Å": 0.35, "beyond": 0.08}, "localised_orbitals": [{"eV": 0.37, "spin": "both", "filling": 1.0, "share_on_the_near_atoms": 0.62, "largest_shares": {"H291": 0.16, "Si69": 0.15, "Si64": 0.07, "Si52": 0.05}}], "included_correction_for_periodic_images_eV": -0.04, "near_atoms_angstrom": {"Si64": [0.41, 0.3, -1.05], "Si78": [-0.82, -0.01, 0.96], "H291": [-0.56, 1.68, -1.08], "Si89": [0.8, 0.09, 2.66], "Si69": [1.84, -1.78, -1.13], "Si73": [-2.15, 1.9, 0.65], "Si74": [-2.06, -1.98, 0.81], "Si67": [2.04, 1.98, -1.11], "Si52": [-0.74, -0.02, -3.08], "Si96": [2.1, -1.82, 2.57], "Si94": [1.86, 2.16, 2.5], "Si80": [3.37, -1.93, 0.64], "Si79": [3.41, 1.96, 0.77], "Si65": [0.65, -3.83, -1.06], "Si62": [0.61, 3.86, -1.06], "Si75": [-0.74, -3.89, 0.89], "Si63": [-3.42, -1.9, -1.12]}}, "change of HSE06's formation energy in a cell of twice the area, eV": 0.0, "higher_forms_without_the_electronic_search": {"r²SCAN": [{"eV_higher": 0.05, "net_spin_moment_mu_B": 0, "new_bonds_angstrom": {"Si78–H291": 1.71}}, {"eV_higher": 0.23, "net_spin_moment_mu_B": 0, "new_bonds_angstrom": {"Si76–H291": 1.63}}, {"eV_higher": 0.34, "net_spin_moment_mu_B": 0, "new_bonds_angstrom": {"Si64–H291": 1.51}, "broken_bonds_angstrom": {"Si64–Si78": 3.77}}, {"eV_higher": 0.48, "net_spin_moment_mu_B": 0, "new_bonds_angstrom": {"Si52–H291": 1.62, "Si64–H291": 1.73}, "broken_bonds_angstrom": {"Si52–Si64": 3.35}}]}}], "agreement_of_the_functionals": {"formation_energies_of_one_sign": "3 of 3"}, "run_times": ["r²SCAN relaxation in our DFT code, 34 runs (290 to 291 atoms): 189 to 867 s each on 16 vCPUs (AMD EPYC, AMD EPYC 9755, Intel Xeon).", "search of the defect's forms with the learned potential PET-MAD, 2 runs (291 atoms): 437 to 468 s each on 16 vCPUs (AMD EPYC).", "r²SCAN single point with a search for lower states in our DFT code, 4 runs (290 to 291 atoms): 184 to 759 s each on 32 vCPUs (AMD EPYC, Intel Xeon).", "r²SCAN rough single points on the proposed forms in our DFT code, 8 runs (291 atoms): 57 to 472 s each on 16 vCPUs (AMD EPYC, Intel Xeon).", "relaxations with a learned potential, and not DFT, 6 runs (291 atoms): 7 to 16 s each on one shared H100.", "HSE06 relaxation in our DFT code, 5 runs (290 to 291 atoms): 315 to 1,394 s each on 32 vCPUs (AMD EPYC, Intel Xeon).", "HSE06 single point with a search for lower states in our DFT code (290 atoms): 86 s on one H200.", "HSE06 relaxation in our DFT code, 7 runs (291 to 581 atoms): 27 to 260 s each on one H100.", "HSE06 single point with a search for lower states in our DFT code, 6 runs (291 atoms): 63 to 85 s each on one H100.", "HISS single point with a search for lower states in our DFT code, 3 runs (291 atoms): 78 to 91 s each on one H100.", "HISS single point with a search for lower states in our DFT code (290 atoms): 100 s on one H200.", "TASK single point with a search for lower states in our DFT code, 3 runs (291 atoms): 20 s each on one H100.", "TASK single point with a search for lower states in our DFT code (290 atoms): 185 s on 32 vCPUs (AMD EPYC).", "r²SCAN relaxation in our DFT code (290 atoms): 15 s on one H100."]}